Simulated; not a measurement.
{"formula": "In3AlAs4", "space_group": "P-43m", "property": "a dopant's or impurity's charge states, levels and formation energy", "of": {"defect": "Pd on In's site"}, "series": ["Guests on In's site in In3AlAs4 (P-43m)", "Pd on In's site in different crystals"], "results": {"r²SCAN+rVV10": {"method": {"name": "r²SCAN+rVV10 supercell at one k-point, searched from several starting structures in PBEsol, corrected for its size, and set against HSE06's band edges, with the energies of the states that are stable or nearly so from a larger supercell of 96 atoms at four k-points", "program": "VASP 6.6.1 for the supercells and the alignment of the band edges, and our DFT code for the host's permittivities, gap in HSE06 and competing phases, with our own scripts for the search, the relaxations and the size correction", "known_error": "As it's run here, against 33 measured levels of 4d and 5d metals on a site (21 in Si or Ge), this method was 0.18 eV off on average, or 14% of the gap (35% at worst), and mostly too high, where guessing mid-gap is 26% off. Any that it didn't find in the gap (5) count as at its edge. That passed our mark. The tests of the method as it's run here weren't blind: the calculation, and our rules for which values count, were refined after results on those cases had been seen, though nothing was fitted to them. Localised holes have come out as much as 0.8 eV too deep, which for Zn in Ga₂O₃ was 108% of the measured depth. Formation energies were checked only for 8 interstitial 3d metals in Si, and were 0.43 eV (16%) from measured ones on average, and mostly too low.", "formation_energies": "They are VASP's, all raised by 0.04 eV, which is our DFT code's difference from it on single points at a charge of −1, each with its own elements. That is because VASP's PAW files here are lighter."}, "values": {"host_band_gap_in_HSE06_eV": 1.04, "stable_charges": [1, 0, -1], "transition_levels": [{"charges": "+1/0", "above_valence_band_eV": null, "below_conduction_band_eV": null}, {"charges": "0/-1", "rests_on": "the carrier's orbital in the distorted cell without it, which avoids self-interaction", "above_valence_band_eV": 0.64, "below_conduction_band_eV": 0.4, "kind": "hole localised at the defect"}], "formation_energy_with_fermi_level_at_valence_band_top_eV": {"+2": 2.23, "+1": 1.98, "0": 2.13, "-1": 2.77, "-2": 4.04, "-3": 5.73}, "formation_energy_with_fermi_level_in_mid_gap_eV": 2.13, "growth_for_these_energies": {"favours_the_defect": "most", "chemical_potentials_from_elements_at_0_K_eV": {"Pd": -0.78, "In": -0.57}, "in_equilibrium_with": ["the phases into which the crystal would decompose, in its place", "solid InAs from the Materials Project", "solid PdAs₂ from the Materials Project", "solid AlAs from the Materials Project", "solid PdAl from the Materials Project"]}, "unpaired_electrons": {"+1": null, "0": 1, "-1": null}}, "bader_charges": {"method": "Bader's partition of r²SCAN+rVV10's density in our DFT code, on VASP's structures and spins, in units of e. They are usually much smaller than formal charges.", "by_the_cell's_charge": {"+1": {"guest": -0.07, "atom_that_it_replaces": 0.84, "nearest_neighbours": [{"element": "As", "count": 4, "mean_charge": -0.83, "in_the_perfect_crystal": -1.15}]}, "−1": {"atom_that_it_replaces": 0.84, "nearest_neighbours": [{"element": "As", "count": 4, "mean_charge": -0.97, "in_the_perfect_crystal": -1.15}]}}}, "second_code": {"method": "Our DFT code repeated the stable states in r²SCAN+rVV10 as single points on VASP's structures and spins, with its own PAW files and its own energies of the elements. It then searched each for a lower electronic state, with the spin free and the atoms held. The structures, the band edges, any change in a larger supercell and any hydrogen-like estimate are taken from the first calculation, so those aren't checked. For a localised carrier only the closed shell at its structure was repeated, since its energy is taken from that.", "levels_above_valence_band": {"(0/−1)": {"VASP_eV": 0.64, "dft_eV": 0.62, "difference_as_percent_of_the_gap": -1.2}}, "formation_energy_from_the_elements_in_mid_gap": {"VASP_eV": 1.89, "dft_eV": 1.93, "difference_as_percent": 2.2}, "search_by_charge": {"+1": "It found no state more than 0.05 eV lower.", "−1": "It found no state more than 0.05 eV lower."}}}, "HSE06": {"method": {"name": "HSE06 supercell at one k-point, with the atoms relaxed from where r²SCAN+rVV10 left them after a search in PBEsol, and corrected for its size, with r²SCAN+rVV10's changes of energy in a larger supercell of 96 atoms at four k-points", "program": "Our DFT code, after the semilocal runs in VASP 6.6.1, with our own scripts for the search, the relaxations and the size correction", "known_error": "As it's run here, against 33 measured levels of 4d and 5d metals on a site (21 in Si or Ge), this method was 0.12 eV off on average, or 10% of the gap (32% at worst), and mostly too high, where guessing mid-gap is 26% off. Any that it didn't find in the gap (6) count as at its edge. That passed our mark. The tests of the method as it's run here weren't blind: the calculation, and our rules for which values count, were refined after results on those cases had been seen, though nothing was fitted to them. It usually binds a localised hole less deeply than the study in r²SCAN does."}, "values": {"host_band_gap_eV": 1.04, "stable_charges": [1, 0, -1], "transition_levels": [{"charges": "+1/0", "above_valence_band_eV": 0.1, "below_conduction_band_eV": 0.94}, {"charges": "0/-1", "above_valence_band_eV": 0.52, "below_conduction_band_eV": 0.52}]}}, "DD-RSH-CAM": {"method": {"name": "DD-RSH-CAM supercell at one k-point, with the atoms relaxed from where r²SCAN+rVV10 left them after a search in PBEsol, and corrected for its size, with r²SCAN+rVV10's changes of energy in a larger supercell of 96 atoms at four k-points", "program": "Our DFT code, after the semilocal runs in VASP 6.6.1, with our own scripts for the search, the relaxations and the size correction", "known_error": "As it's run here, against 31 measured levels of 4d and 5d metals on a site (21 in Si or Ge), this method was 0.17 eV off on average, or 13% of the gap (32% at worst), and mostly too high, where guessing mid-gap is 25% off. Any that it didn't find in the gap (6) count as at its edge. That passed our mark. It gave no value for 2 more. The tests of the method as it's run here weren't blind: the calculation, and our rules for which values count, were refined after results on those cases had been seen, though nothing was fitted to them. Localised holes have come out over 1 eV too deep, which for Li in MgO is over 150% of the measured depth."}, "values": {"host_band_gap_eV": 1.15, "stable_charges": [1, 0, -1], "transition_levels": [{"charges": "+1/0", "below_conduction_band_eV": 1.04}, {"charges": "0/-1", "above_valence_band_eV": 0.54, "below_conduction_band_eV": 0.61}]}}}, "formation_energy_from_the_elements_in_mid_gap": {"about": "The guest comes from its element at 0 K, and any atom that it replaces returns to its own, so no compound limits their chemical potentials. The Fermi level is in the middle of HSE06's gap, and each method has its own lowest charge there. The elements have r²SCAN's structures and magnetic orders in each method, but for weak moments and moves worth under 0.05 eV, and any change that r²SCAN found in a larger supercell is added in each. Unless it's noted otherwise, the r²SCAN and rev-vdW-DF2 values are VASP's, shifted by our DFT code's difference from it on single points in r²SCAN. The HSE06 value comes from the same code and supercells as its levels, with no dispersion forces. The rev-vdW-DF2 value comes from single points in VASP on r²SCAN's structures and spins, at each charge within 0.5 eV of the lowest in r²SCAN. HSE06's and rev-vdW-DF2's formation energies haven't been checked against measurements. HSE06's value rests on elemental Pd, and a hybrid is poorly suited to a metal with partly filled d bands.", "r²SCAN+rVV10": {"program": "VASP, shifted towards our DFT code", "charge": 0, "energy_eV": 1.93}, "HSE06": {"program": "our DFT code", "charge": 0, "energy_eV": 1.66, "by_charge_with_fermi_level_at_valence_band_top_eV": {"+1": 1.55, "0": 1.66, "−1": 2.18}}, "rev-vdW-DF2": {"no_value": "In r²SCAN the state in mid-gap has a localised carrier that this functional isn't expected to hold, so it wasn't run."}, "agreement": {"on_the_sign": "they agree", "spread_eV": 0.27, "spread_as_percent_of_the_mean_size": 15}}, "explaining_quantities": {"about": "These are for the first supercell, and the charges that came out stable, except those whose energy is only an estimate. Each functional relaxes from the last one's structure, and stops once it's predicted to gain under 8 meV more (16 in r²SCAN, after its first step), so distances may be a few hundredths of an Å off its own minimum, or still the last one's. One k-point can split bonds that should be equal, by as much as 6% for a soft centre in a narrow gap, and so a splitting of that size doesn't show a real distortion. A guest's move off its site may be false too. Orbitals are Kohn–Sham ones at the supercell's one k-point, which misses the band edges, and count from that functional's own valence-band top with no correction for the cell's charge, so they aren't transition levels. The nearest atoms needn't all be bonded.", "host_band_edges_on_r²SCAN+rVV10's_structure_with_the_mean_potentials_aligned": {"r²SCAN+rVV10": {"valence_band_top_eV": 0.0, "conduction_band_bottom_eV": 0.74}, "HSE06": {"valence_band_top_eV": -0.17, "conduction_band_bottom_eV": 0.87}}, "host_static_permittivity_in_r²SCAN_principal_values": [13.6, 13.6, 13.6], "r²SCAN+rVV10": {"moments_and_shares": "within VASP's atomic spheres", "nearest_atoms_of_the_replaced_atom_Å": {"As": [2.62, 2.62, 2.62, 2.63]}, "by_charge": {"+1": {"is_settled": false, "nearest_atoms_Å": {"As": [2.44, 2.45, 2.45, 2.46]}, "guest_off_its_site_Å": 0.08, "largest_move_of_a_host_atom_Å": 0.29, "the_cell's_moment_μB": 0, "highest_filled_orbital": {"eV": -0.2, "percent_on_the_guest": 27}, "lowest_empty_orbital": {"eV": 0.16, "percent_on_the_guest": 35}}, "0": {"nearest_atoms_Å": {"As": [2.43, 2.44, 2.51, 2.51]}, "guest_off_its_site_Å": 0.29, "largest_move_of_a_host_atom_Å": 0.31, "percent_of_the_trapped_carrier_on_the_guest": 46}, "-1": {"is_settled": false, "nearest_atoms_Å": {"As": [2.46, 2.46, 2.47, 2.47]}, "guest_off_its_site_Å": 0.01, "largest_move_of_a_host_atom_Å": 0.29, "the_cell's_moment_μB": 0, "highest_filled_orbital": {"eV": 0.22, "percent_on_the_guest": 42}, "lowest_empty_orbital": {"eV": 0.78, "percent_on_the_guest": 40}}}}, "HSE06": {"moments_and_shares": "Hirshfeld's and Voronoi's, in our DFT code", "nearest_atoms_of_the_replaced_atom_Å": {"As": [2.62, 2.62, 2.62, 2.63]}, "by_charge": {"+1": {"nearest_atoms_Å": {"As": [2.44, 2.45, 2.46, 2.47]}, "guest_off_its_site_Å": 0.08, "largest_move_of_a_host_atom_Å": 0.29, "the_cell's_moment_μB": 0, "highest_filled_orbital": {"eV": -0.32, "percent_on_the_guest": 12}, "lowest_empty_orbital": {"eV": 0.48, "percent_on_the_guest": 22}}, "0": {"no_atom_moved_in_this_functional": true, "nearest_atoms_Å": {"As": [2.43, 2.43, 2.5, 2.51]}, "largest_move_of_a_host_atom_Å": 0.29, "the_cell's_moment_μB": 1, "moment_on_the_guest_μB": 0.3, "highest_filled_orbital": {"percent_on_the_guest": 16}, "lowest_empty_orbital": {"eV": 0.68, "percent_on_the_guest": 27}}, "-1": {"no_atom_moved_in_this_functional": true, "nearest_atoms_Å": {"As": [2.46, 2.46, 2.47, 2.47]}, "guest_off_its_site_Å": 0.01, "largest_move_of_a_host_atom_Å": 0.29, "the_cell's_moment_μB": 0, "highest_filled_orbital": {"eV": 0.07, "percent_on_the_guest": 21}, "lowest_empty_orbital": {"eV": 1.15, "percent_on_the_guest": 27}}}}, "DD-RSH-CAM": {"moments_and_shares": "Hirshfeld's and Voronoi's, in our DFT code", "nearest_atoms_of_the_replaced_atom_Å": {"As": [2.62, 2.62, 2.62, 2.63]}, "by_charge": {"+1": {"nearest_atoms_Å": {"As": [2.44, 2.45, 2.45, 2.46]}, "guest_off_its_site_Å": 0.09, "largest_move_of_a_host_atom_Å": 0.31, "the_cell's_moment_μB": 0, "highest_filled_orbital": {"eV": -0.33, "percent_on_the_guest": 10}, "lowest_empty_orbital": {"eV": 0.56, "percent_on_the_guest": 21}}, "0": {"nearest_atoms_Å": {"As": [2.42, 2.43, 2.5, 2.51]}, "guest_off_its_site_Å": 0.28, "largest_move_of_a_host_atom_Å": 0.31, "the_cell's_moment_μB": 1, "moment_on_the_guest_μB": 0.33, "highest_filled_orbital": {"eV": -0.18, "percent_on_the_guest": 13}, "lowest_empty_orbital": {"eV": 0.79, "percent_on_the_guest": 27}}, "-1": {"nearest_atoms_Å": {"As": [2.46, 2.46, 2.47, 2.47]}, "guest_off_its_site_Å": 0.02, "largest_move_of_a_host_atom_Å": 0.31, "the_cell's_moment_μB": 0, "highest_filled_orbital": {"eV": 0.02, "percent_on_the_guest": 17}, "lowest_empty_orbital": {"eV": 1.27, "percent_on_the_guest": 26}}}}}, "structure": {"host": {"relaxed_in": "r²SCAN+rVV10", "relaxed_by": "our DFT code", "cell": {"a": 5.973}, "sites": [["In", "3c", 0, 0.5, 0.5], ["Al", "1a", 0, 0, 0], ["As", "4e", 0.2392, 0.2392, 0.2392]], "starting_structure": "an ordered model of a disordered alloy, made by putting other elements into a structure from the Materials Project or the Crystallography Open Database and relaxing it with the learned potential PET-OMat"}, "defect_in_r²SCAN+rVV10": {"supercell_vectors_Å": [[-5.973, -5.973, 5.973], [-5.973, 5.973, 5.973], [-5.973, 0.0, -11.945]], "the_16_nearest_atoms_from_the_guest_by_charge_Å": {"+1, not settled": [["As", 1.23, -1.33, -1.64], ["As", 1.15, 1.46, 1.59], ["As", -1.35, -1.29, 1.59], ["As", -1.28, 1.42, -1.56], ["In", 2.78, -2.79, 0.02], ["In", -2.89, -2.79, -0.03], ["In", 2.82, 2.9, 0.02], ["In", -2.93, 2.9, -0.02], ["Al", -0.04, -2.88, 3.03], ["In", 2.9, 0.04, 3.03], ["Al", -0.08, -2.91, -3.07], ["Al", 0.03, 3.0, -3.02], ["In", 2.95, 0.07, -3.09], ["In", -3.02, 0.03, -3.04], ["Al", -0.14, 3.03, 3.05], ["In", -3.06, 0.07, 3.07]], "0": [["As", -0.93, 1.57, -1.6], ["As", -0.95, -1.55, 1.62], ["As", 1.45, 1.42, 1.47], ["As", 1.49, -1.43, -1.43], ["In", -2.57, -2.94, 0.02], ["In", -2.6, 2.93, -0.04], ["In", -2.62, 0.01, -2.97], ["In", -2.63, -0.03, 3.0], ["Al", 0.2, 2.96, 3.0], ["Al", 0.3, -2.98, -2.98], ["In", 3.15, 2.88, 0.03], ["In", 3.14, -2.92, 0.03], ["In", 3.16, -0.03, -2.94], ["In", 3.16, -0.01, 2.94], ["Al", 0.34, 3.06, -3.08], ["Al", 0.28, -3.07, 3.09]], "-1, not settled": [["As", 1.15, 1.54, 1.54], ["As", -1.14, 1.54, -1.54], ["As", -1.17, -1.54, 1.53], ["As", 1.18, -1.53, -1.53], ["In", -2.83, 0.04, -2.93], ["In", -2.84, 2.92, -0.06], ["In", -2.82, -2.94, 0.02], ["In", -2.82, -0.04, 2.94], ["In", 2.84, 0.04, 2.93], ["In", 2.84, -2.94, -0.02], ["In", 2.85, 2.92, 0.06], ["In", 2.84, -0.04, -2.95], ["Al", -0.05, 3.05, 3.05], ["Al", 0.06, 3.05, -3.05], ["Al", 0.06, -3.06, -3.07], ["Al", -0.04, -3.06, 3.07]]}}}, "notes": {"on all the methods": ["Charges from +3 to −3 were calculated, in a supercell of 48 atoms whose images lie 10.3 Å apart. There, at one mean-value k-point, away from Γ, VASP relaxed 70 defect structures with PBEsol, and then, with r²SCAN+rVV10, the best at each charge that the defect held. A relaxation stops, often at its first step in the second functional, once it is predicted to gain under 4 meV more in the first or 8 meV in the second (16 after its first step), and that gain is counted. One that runs out of steps may have up to 50 meV left. The size correction (after Kumagai and Oba) uses a static permittivity of 13.6. Of the structures in PBEsol, 44 began from random distortions, at charges of +2, +1, 0, −1 and −2. Where PBEsol left other forms near the best there, the lowest few were relaxed in r²SCAN+rVV10 too. That stage found no clearly lower state that is counted.", "Only the nearest neighbours are listed, so longer bonds may be left out.", "Every value leaves out spin–orbit coupling, which in r²SCAN+rVV10 narrows the host's gap by 0.10 eV (14%).", "The host was relaxed with its symmetry kept. On a coarser k-mesh that both codes took, VASP's gap with the supercell's PAW files differs from our DFT code's in HSE06 by −0.013 eV (−1.3%), and in DD-RSH-CAM by −0.074 eV (−6.4%). The conduction-band bottom is set by our DFT code's gap, so depths below it from VASP's cells would change by as much against VASP's own.", "DD-RSH-CAM's share of exact exchange comes from the electronic permittivity in r²SCAN, and wasn't made self-consistent. Fitted to the screening in the random-phase approximation on r²SCAN's bands, its inverse range is 1.17 Å⁻¹.", "The search can still miss a lower structure. In 91 settled defects of a random sample, twelve further random starting structures at each charge that they held lowered the least energy at some Fermi level by over 0.1 eV in 11, in r²SCAN's first supercell. The median of those falls was 0.4 eV (17% of the gap), and the largest 1.9 eV. Counting unstable charges too, 27 of 424 states fell by over 0.1 eV. This record's values include no such further random structures.", "To scale any error here, 0.1 eV is 9.6% of this crystal's gap in HSE06. The tests and other runs of ours that the methods' notes cite mostly used earlier builds of the programs."], "on r²SCAN+rVV10": ["Aligned by the mean electrostatic potential, HSE06's valence-band top lies 0.17 eV below r²SCAN+rVV10's, and its conduction-band bottom 0.13 eV above r²SCAN+rVV10's, whose gap is 0.74 eV with the supercell's settings. Unless it is said below, a deep level stays put while those edges move, so its depth changes by that edge's shift.", "With r²SCAN+rVV10, VASP also relaxed the states that are stable or nearly so in a larger supercell, of 96 atoms whose images lie 14.6 Å apart, and corrected them likewise. That changed their energies by −0.30 eV at +1, −0.21 eV at 0, −0.22 eV at 0 with the hole trapped, −0.17 eV at 0 with the hole trapped in another way, −0.19 eV at −1 and −0.12 eV at −2. In that cell they and the perfect crystal were last relaxed with four k-points in place of one, which by itself changed their energies by up to 0.05 eV, except that a state with a trapped or a widely spread carrier kept one, and takes that change from a state without it. One more state was run in that cell, but at a charge of +2, a carrier that was held in the first cell didn't stay localised there by our test, which can be too strict, so its energy is less sure. The results include those changes, while the structures and the relaxation that follows a capture are the first cell's. Any other charge takes the change of the nearest one that was repeated without a trapped carrier. Counting from the valence-band top, the first cell alone gave (+1/0) unsettled at 0.06 eV; (0/−1) at 0.61 eV. A still larger cell might move the formation energy by up to as much again, either way.", "The level (+1/0) isn't settled, since if the localised hole comes out too deep, it comes out too near the valence band. The crossing (+1/−1) doesn't depend on that, and lies 0.39 eV above the valence-band top. At the level (0/−1) the hole is localised on a single Pd (one with 4 As neighbours). Its energy is taken from the orbital that it empties, in the distorted cell with that orbital filled, since r²SCAN would spread it out, and moves with the valence-band top from r²SCAN to HSE06.", "At a charge of −1, it has 4 As at 2.46 Å, where In had 4 As at 2.63 Å. At a charge of +1, it has 4 As at 2.45 Å, where In had 4 As at 2.63 Å. At a charge of 0 the defect has the localised hole. 46% of its orbital is on one Pd, with 22% in all on two As nearby. The Pd's 4 bonds to As, of 2.46 Å, change by between −0.03 and +0.05 Å. The Pd moves 0.26 Å relative to those neighbours.", "These energies put the crystal 8 meV per atom above its competing phases of other formulas, which is within the functional's error, so it is taken as level with them, which narrows the chemical potentials' range or fixes them.", "The following capture's numbers are only for information, and aren't settled, since the carrier is loosely trapped, and in an earlier test in GaN such a one's emission came out 0.8 eV too low, or 23% of its gap. At a charge of 0 the defect can capture an electron from the conduction-band bottom, which frees 0.40 eV. The atoms then move, by 4.5 amu^½ Å in mass-weighted distance, and give 0.15 eV to phonons, so the emission peaks at 0.25 eV. Of that relaxation, 0.03 eV is the correction for the cell's size, mostly for the ions' polarisation beyond it. The motion and its forces are only those within the cell. By the forces that set off that motion, the phonons' mean energy is 22 meV, and so the Huang–Rhys factor is 6.7. That makes the band 0.13 eV wide at half its height in the cold, and 0.21 eV at 300 K. The two states' parabolas cross 0.11 eV up, which is the classical barrier to capture without light. Any error in HSE06's gap passes into these energies.", "Where Pd has a partly filled d or f shell, its levels are less sure, since r²SCAN misplaces such a shell. The spin isn't settled, since in the first supercell, with two unpaired electrons the charge of +1 lies only about 0.02 eV higher than with none; and with two unpaired electrons the charge of −1 lies only about 0.12 eV higher than with none.", "These numbers aren't settled, and are only for information. With the Fermi level at the valence-band top, the formation energy came out at 2.75 eV at a charge of +3. Counted from the valence-band top, the runs put the level (+1/0) at 0.15 eV.", "In GaN, two holes that spread as far over their neighbours as this one still came out about 0.2 eV too deep, or 6% of its gap, in the larger supercell. The charge 0 is stable by only 0.24 eV, which is within this method's error, so it may not be stable at all.", "The chemical potentials rest on energies at 0 K in r²SCAN+rVV10, by our DFT code, of the elements, the host and any competing phases, each relaxed within its symmetry and searched for lower magnetic states in small cells. Those phases were picked from lists of known and predicted crystals by earlier calculations and learned potentials' estimates, so one may have been missed. Unmeasured cells that seem to be only the host with a little of the guest weren't counted."], "on HSE06": ["Our DFT code then relaxed the perfect cell and eleven of the defect's structures in HSE06, on the same lattice but without dispersion forces. The perfect cell's atoms hardly moved. The valence-band top and the gap of 1.04 eV are HSE06's by our DFT code for the crystal's own cell, whose atoms were relaxed likewise, but on a k-mesh and with its symmetry kept. That hardly changed the gap.", "At each structure's end our DFT code searched for a lower electronic state, with the net spin free. The atoms were held in that search, so it can miss a state that is lower only once they have moved. For the states that count it found none more than 0.03 eV lower.", "With r²SCAN+rVV10, VASP also relaxed the states that are stable or nearly so in a larger supercell, of 96 atoms whose images lie 14.6 Å apart, and corrected them likewise. That changed their energies by −0.30 eV at +1, −0.22 eV at 0, −0.19 eV at −1 and −0.12 eV at −2. In that cell they and the perfect crystal were last relaxed with four k-points in place of one, which by itself changed their energies by up to 0.05 eV, except that a state with a trapped or a widely spread carrier kept one, and takes that change from a state without it. One more state was run in that cell, but at a charge of +2, a carrier that was held in the first cell didn't stay localised there by our test, which can be too strict, so its energy is less sure. HSE06 wasn't run in that cell, and its energies at those charges are given the same changes. Any other charge takes the change of the nearest one that was repeated without a trapped carrier. Where its own hole is spread and not trapped, that state takes the change of the one without it.", "As the Fermi level rises through the gap, the defect's charge goes from +1 to 0, then −1. (+1/0) lies 0.10 eV above the valence-band top and 0.94 eV below the conduction-band bottom. (0/−1) lies 0.52 eV above the valence-band top and 0.52 eV below the conduction-band bottom.", "Counting from the valence-band top, the study from r²SCAN+rVV10's energies, in the same gap, has (+1/0) unsettled at 0.15 eV; (0/−1) at 0.63 eV. That study's energy at a charge of 0 isn't plain r²SCAN's, whose self-interaction tends to spread a carrier. The trapped hole's energy is taken from its orbital, as calculated in the same structure without that carrier.", "At a charge of −1, it has 4 As at 2.46 Å, where In had 4 As at 2.63 Å. At a charge of 0, with one unpaired electron and 62% of the atoms' spin on one Pd and two As, it has 4 As at 2.43 to 2.51 Å, where In had 4 As at 2.63 Å. At a charge of +1, it has 4 As at 2.44 to 2.47 Å, where In had 4 As at 2.63 Å.", "The defect's own relaxation in HSE06 gained 0.01 eV at +3, 0.01 eV at +2, 0.00 eV at +1, 0.00 eV at 0, 0.00 eV at −1, 0.01 eV at −2 and 0.00 eV at −3. With self-interaction taken out, the study in r²SCAN traps a hole 0.63 eV from the valence-band top, at a charge of 0. Methods can differ by half an eV or more on such a carrier, even on one structure.", "At a charge of 0 the defect can capture an electron from the conduction-band bottom, which frees 0.52 eV. The atoms then move, by 4.1 amu^½ Å in mass-weighted distance, and give 0.16 eV to phonons, so the emission peaks at 0.36 eV. Of that relaxation, 0.04 eV is the correction for the cell's size, mostly for the ions' polarisation beyond it. The motion and its forces are only those within the cell. By the forces that set off that motion, the phonons' mean energy is 24 meV, and so the Huang–Rhys factor is 6.7. That makes the band 0.14 eV wide at half its height in the cold, and 0.22 eV at 300 K. The two states' parabolas cross 0.20 eV up, which is the classical barrier to capture without light. Any error in HSE06's gap passes into these energies. Stiff modes rule the phonons' mean energy, so the Huang–Rhys factor is a lower bound. This isn't the light of a transition within Pd's own d or f shells, which wasn't calculated. This hybrid's light, as it's calculated here, wasn't checked against measurement. This capture's relaxation rests on one k-point in the first supercell, and has no usable check on more. ", "Where Pd has a partly filled d or f shell, its levels are less sure, since its starting structures and spins come from semilocal functionals, and a hybrid too can misplace such a shell.", "The level (+1/0) lies so near the valence-band top that the charge +1 may not be stable."], "on DD-RSH-CAM": ["Our DFT code then relaxed the perfect cell and eleven of the defect's structures in DD-RSH-CAM, on the same lattice but without dispersion forces. The perfect cell's atoms hardly moved. The valence-band top and the gap of 1.15 eV are DD-RSH-CAM's by our DFT code for the crystal's own cell, whose atoms were relaxed likewise, but on a k-mesh and with its symmetry kept. That hardly changed the gap. DD-RSH-CAM's share of exact exchange falls from 100% at short range to 9% at long range, which is the inverse of the crystal's electronic permittivity, and is half way between at 0.4 Å.", "At each structure's end our DFT code searched for a lower electronic state, with the net spin free. The atoms were held in that search, so it can miss a state that is lower only once they have moved. For the states that count it found none more than 0.03 eV lower.", "With r²SCAN+rVV10, VASP also relaxed the states that are stable or nearly so in a larger supercell, of 96 atoms whose images lie 14.6 Å apart, and corrected them likewise. That changed their energies by −0.30 eV at +1, −0.22 eV at 0, −0.19 eV at −1 and −0.12 eV at −2. In that cell they and the perfect crystal were last relaxed with four k-points in place of one, which by itself changed their energies by up to 0.05 eV, except that a state with a trapped or a widely spread carrier kept one, and takes that change from a state without it. One more state was run in that cell, but at a charge of +2, a carrier that was held in the first cell didn't stay localised there by our test, which can be too strict, so its energy is less sure. DD-RSH-CAM wasn't run in that cell, and its energies at those charges are given the same changes. Any other charge takes the change of the nearest one that was repeated without a trapped carrier. Where its own hole is spread and not trapped, that state takes the change of the one without it.", "As the Fermi level rises through the gap, the defect's charge goes from +1 to 0, then −1. (+1/0) lies 0.11 eV above the valence-band top and 1.04 eV below the conduction-band bottom. (0/−1) lies 0.54 eV above the valence-band top and 0.61 eV below the conduction-band bottom.", "Counting from the valence-band top, the study from r²SCAN+rVV10's energies, in HSE06's gap of 1.0 eV, has (+1/0) unsettled at 0.15 eV; (0/−1) at 0.63 eV. That puts (0/−1) 0.40 eV below HSE06's conduction-band bottom. That study's energy at a charge of 0 isn't plain r²SCAN's, whose self-interaction tends to spread a carrier. The trapped hole's energy is taken from its orbital, as calculated in the same structure without that carrier.", "At a charge of −1, it has 4 As at 2.46 Å, where In had 4 As at 2.63 Å. At a charge of 0, with one unpaired electron and 64% of the atoms' spin on one Pd and two As, it has 4 As at 2.42 to 2.51 Å, where In had 4 As at 2.63 Å, and lies 0.3 Å off the site. At a charge of +1, it has 4 As at 2.45 Å, where In had 4 As at 2.63 Å.", "The defect's own relaxation in DD-RSH-CAM gained 0.01 eV at +3, 0.00 eV at +2, 0.01 eV at +1, 0.00 eV at 0, 0.00 eV at −1, 0.01 eV at −2 and 0.00 eV at −3. With self-interaction taken out, the study in r²SCAN traps a hole 0.63 eV from the valence-band top, at a charge of 0. Methods can differ by half an eV or more on such a carrier, even on one structure.", "At a charge of 0 the defect can capture an electron from the conduction-band bottom, which frees 0.61 eV. The atoms then move, by 4.5 amu^½ Å in mass-weighted distance, and give 0.16 eV to phonons, so the emission peaks at 0.45 eV. Of that relaxation, 0.04 eV is the correction for the cell's size, mostly for the ions' polarisation beyond it. The motion and its forces are only those within the cell. By the forces that set off that motion, the phonons' mean energy is 24 meV, and so the Huang–Rhys factor is 6.6. That makes the band 0.14 eV wide at half its height in the cold, and 0.22 eV at 300 K. The two states' parabolas cross 0.33 eV up, which is the classical barrier to capture without light. Any error in DD-RSH-CAM's gap passes into these energies. Stiff modes rule the phonons' mean energy, so the Huang–Rhys factor is a lower bound. This isn't the light of a transition within Pd's own d or f shells, which wasn't calculated. This hybrid's light, as it's calculated here, wasn't checked against measurement. This capture's relaxation rests on one k-point in the first supercell, and has no usable check on more. ", "Where Pd has a partly filled d or f shell, its levels are less sure, since its starting structures and spins come from semilocal functionals, and a hybrid too can misplace such a shell.", "The level (+1/0) lies so near the valence-band top that the charge +1 may not be stable."]}, "run_times": ["HSE06 single point, with a search for lower states, in our DFT code, 2 runs (48 atoms): 199 to 631 s each on 8 vCPUs (AMD EPYC, Intel Xeon).", "HSE06 relaxation, with a search for lower states, in our DFT code, 12 runs (48 atoms): 180 to 2,021 s each on 8 vCPUs (AMD EPYC, Intel Xeon).", "HSE06 band edges of the host in our DFT code, 2 runs (8 atoms): 14 to 26 s each on 16 vCPUs (AMD EPYC, Intel Xeon).", "HSE06 relaxation of the host's own cell in our DFT code (8 atoms): 22 s on 8 vCPUs (Intel Xeon).", "DD-RSH-CAM single point, with a search for lower states, in our DFT code, 2 runs (48 atoms): 219 to 320 s each on 8 vCPUs (AMD EPYC, Intel Xeon).", "DD-RSH-CAM relaxation, with a search for lower states, in our DFT code, 12 runs (48 atoms): 167 to 2,646 s each on 8 vCPUs (AMD EPYC, Intel Xeon).", "DD-RSH-CAM band edges of the host in our DFT code, 2 runs (8 atoms): 13 to 25 s each on 16 vCPUs (AMD EPYC, Intel Xeon).", "DD-RSH-CAM relaxation of the host's own cell in our DFT code (8 atoms): 57 s on 8 vCPUs (Intel Xeon).", "HSE06 single point of a reference in our DFT code, 2 runs (1 atoms): 12 to 24 s each on 8 vCPUs (AMD EPYC).", "r²SCAN+rVV10 single point, with a search for lower states, in our DFT code, 4 runs (48 atoms): 31 to 489 s each on 8 vCPUs (AMD EPYC, Intel Xeon).", "r²SCAN+rVV10 single point of a reference in our DFT code, 2 runs (1 atoms): 3 to 4 s each on 8 vCPUs (AMD EPYC, Intel Xeon)."]}